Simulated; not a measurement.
{"formula": "Y2RuZn4", "space_group": "P4/nmm", "property": "surface energy and work function", "of": {"face": "(0 0 1)", "termination": "half a plane of Y, with Y at 1.21 Å beneath it as cut"}, "method": {"name": "r²SCAN on a slab", "program": "dft", "known_error": "In our r²SCAN tests, work functions were 0.2 eV too low on average and up to 0.7 (37 faces of 16 crystals), and five elements' mean surface energies within 21% of measurement; compounds' are untested."}, "notes": ["The surface stress is rough: in our test on one face of a metal, it went from 0.8 to 1.9 N/m with the mesh and the thickness.", "The cut leaves half of one plane on each side, and a face that ends in a whole plane can have very different values.", "The cut breaks 33.5 Y–Zn (2.96 to 3.32 Å), 8.4 Y–Y (3.66 Å) and 4.2 Y–Ru (2.64 Å) bonds per nm², for the two new faces together.", "The slab is bare and stoichiometric. A learned potential (PET-OMat) chose its cut and starting positions, from which r²SCAN relaxed it. A reconstruction may have been missed, and no other thickness was tried."], "values": {"surface_energy_J_per_m2": 1.35, "work_function_eV": 2.86, "tensile_surface_stress_averaged_over_directions_N_per_m": 1.5, "outer_atoms_move_out_from_slab_middle_A": {"Y": -0.04}}, "structure": {"origin_choice": 2, "cell": {"a": 6.907, "c": 5.285}, "sites": [["Y", "2a", 0.75, 0.25, 0], ["Y", "2c", 0.25, 0.25, 0.2298], ["Ru", "2b", 0.75, 0.25, 0.5], ["Zn", "8j", 0.0636, 0.0636, 0.7051]], "relaxed_in": "r²SCAN", "starting_structure": "a calculated one, made by putting other elements into a structure from the Materials Project or the Crystallography Open Database and relaxing it with the learned potential PET-OMat", "slab": {"atoms": 56, "thickness_A": 10.6, "surface_cell": {"a": 6.91, "b": 13.81, "gamma": 90.0}}}, "ground_state": {"method": "r²SCAN", "program": "dft", "energy_above_hull_meV_per_atom": 0, "magnetic_order": "none"}, "notes_on_the_results": {"notes": ["Another cut of this face gives 1.33 J/m², as the mean of its two sides."]}, "run_times": {"this_property": ["The learned potential PET-OMat, first guess at the structure, which DFT may not use (14 atoms): 12 s on 4 vCPUs (AMD EPYC).", "The learned potential PET-OMat, screening and relaxations of candidate slabs, 3 runs (at most 112 atoms): from 56 s (1 face) to 4.8 min (14 faces) on 16 vCPUs, summing to 7.1 min.", "r²SCAN relaxation in a fixed cell, 5 runs (cell with vacuum): from 30 s (28 atoms, 42 k-points, 6 steps) to 3.0 min (42 atoms, 28 k-points, 6 steps) on 16 vCPUs, summing to 6.6 min.", "r²SCAN single point, 9 runs: from 16 s (14 atoms, 832 k-points) to 3.3 min (42 atoms, 66 k-points, cell with vacuum) on 16 vCPUs, summing to 9.8 min.", "Together these used 6.3 vCPU-hours.", "These runs were for 5 cuts of its faces together."]}}